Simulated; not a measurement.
{"formula": "CsKC4N6", "space_group": "C2/c", "property": "phonon spectrum", "method": {"name": "harmonic phonons by finite displacements in r²SCAN", "program": "The DFT code for the forces and phonopy 4.13 for the interpolation, with our own scripts for the force constants and sums", "known_error": "In our tests of r²SCAN on insulators without moments, the highest optical frequency at Γ, without any longitudinal shift, was typically 1.3% from the measured one (91 crystals) and the entropy at 298 K 1.2% (62), with nine in ten within about 6 and 4%, but one soft polar mode was 30% too low."}, "notes": ["The force constants are from frozen waves at 6 distinct wavevectors, on a superlattice that is at least 17 Å across.", "The LO–TO splitting is from Born charges and ε∞ found by perturbation theory with r²SCAN.", "The optical frequencies at Γ are without the shift of the longitudinal modes.", "The sums over the modes are given whether or not the crystal survives to each temperature, and leave out anharmonicity and thermal expansion.", "An instability between the calculated wavevectors could be missed, as could a weak one to a uniform strain.", "The Debye temperature is that of a Debye spectrum with the same mean frequency, and can lie far from the usual one, which rests on the sound waves.", "The dispersion's lines are in the reciprocal axes of the conventional cell, and run from Γ up to the wave that doubles the primitive cell. A point with * is interpolated, which is least sure for the lowest branches, and can make a real mode imaginary. At ζ = 0 the longitudinal modes have their shift for that direction. Only the lowest and the highest modes are listed, and … stands for the rest.", "Wavevectors q are in the reciprocal axes of the conventional cell.", "The remaining notes are on the crystal's structure and ground state.", "The gap in r²SCAN is typically 20 to 30% too narrow, by our tests."], "caution": "Some of these results are doubtful; see the notes after them.", "values": {"has_imaginary_modes": null, "highest_frequency_cm-1": 2280, "optical_frequencies_at_gamma_cm-1": [26, 27, 30, 32, 32, 34, 42, 44, 49, 51, 53, 55, 56, 57, 59, 62, 63, 71, 74, 75, 79, 79, 79, 84, 85, 86, 87, 88, 89, 91, 94, 95, 95, 96, 98, 99, 101, 102, 102, 106, 108, 109, 111, 113, 114, 116, 116, 117, 120, 124, 130, 131, 132, 132, 132, 135, 137, 140, 142, 142, 146, 156, 156, 157, 160, 164, 170, 171, 173, 195, 196, 198, 206, 208, 210, 214, 217, 526, 526, 526, 527, 528, 529, 530, 530, 531, 532, 535, 536, 537, 538, 540, 540, 555, 555, 558, 558, 560, 560, 561, 561, 662, 663, 665, 665, 673, 674, 674, 675, 926, 927, 930, 931, 940, 940, 941, 942, 1381, 1381, 1381, 1385, 1395, 1395, 1398, 1398, 2212, 2213, 2214, 2215, 2223, 2223, 2225, 2247, 2257, 2257, 2261, 2264, 2264, 2265, 2266, 2269], "highest_longitudinal_frequency_at_gamma_cm-1": 2280, "frequencies_at_zone_boundary_cm-1": {"q = (0, 0, 1/2)": [18, 18, 20, 20, 26, 26, 34, 34, 41, 41, 45, 45, 50, 50, 55, 55, 61, 61, 63, 63, 68, 68, 77, 77, 80, 80, 81, 81, 86, 86, 90, 90, 93, 93, 96, 96, 97, 97, 102, 102, 104, 104, 105, 105, 111, 111, 115, 115, 116, 116, 118, 118, 126, 126, 132, 132, 135, 135, 138, 138, 142, 142, 143, 143, 157, 157, 161, 161, 168, 168, 172, 172, 196, 196, 201, 201, 208, 208, 219, 219, 526, 526, 526, 526, 529, 529, 530, 530, 532, 532, 535, 535, 537, 537, 540, 540, 555, 555, 558, 558, 560, 560, 561, 561, 663, 663, 665, 665, 673, 673, 674, 674, 927, 927, 931, 931, 940, 940, 942, 942, 1381, 1381, 1385, 1385, 1395, 1395, 1398, 1398, 2213, 2213, 2216, 2216, 2224, 2224, 2247, 2247, 2257, 2257, 2262, 2262, 2266, 2266, 2271, 2271], "q = (1, 0, 0)": [20, 25, 29, 29, 34, 36, 40, 40, 41, 46, 48, 48, 49, 49, 56, 58, 62, 63, 64, 67, 70, 70, 71, 75, 76, 76, 84, 84, 86, 86, 87, 89, 89, 92, 95, 95, 101, 102, 102, 103, 105, 106, 106, 107, 109, 112, 115, 116, 116, 119, 121, 123, 124, 126, 128, 128, 131, 132, 134, 136, 139, 142, 152, 154, 155, 159, 159, 160, 160, 167, 173, 177, 195, 196, 200, 201, 204, 205, 209, 218, 524, 525, 526, 529, 529, 530, 532, 532, 532, 533, 535, 536, 536, 537, 539, 540, 555, 556, 556, 557, 560, 560, 561, 562, 662, 663, 664, 664, 673, 674, 674, 675, 928, 928, 929, 929, 939, 940, 941, 943, 1379, 1382, 1382, 1384, 1396, 1397, 1399, 1400, 2206, 2214, 2216, 2217, 2226, 2240, 2242, 2246, 2259, 2260, 2260, 2261, 2263, 2266, 2270, 2271], "q = (1/2, 1/2, 0)": [22, 25, 28, 30, 30, 34, 36, 38, 40, 42, 46, 46, 50, 55, 56, 58, 61, 62, 64, 67, 69, 72, 76, 77, 77, 80, 81, 84, 84, 85, 86, 90, 91, 92, 94, 94, 96, 97, 97, 100, 100, 102, 105, 105, 106, 108, 111, 117, 118, 118, 122, 126, 126, 129, 130, 131, 133, 134, 137, 137, 140, 143, 149, 151, 158, 158, 162, 164, 167, 169, 170, 174, 196, 198, 198, 201, 206, 209, 212, 218, 525, 526, 526, 528, 529, 530, 531, 531, 532, 533, 536, 536, 537, 537, 540, 540, 555, 555, 557, 557, 560, 561, 561, 561, 662, 662, 664, 665, 673, 674, 674, 675, 927, 928, 929, 930, 939, 941, 941, 943, 1380, 1381, 1382, 1383, 1395, 1398, 1398, 1398, 2209, 2209, 2217, 2222, 2227, 2229, 2238, 2242, 2256, 2259, 2260, 2261, 2263, 2265, 2271, 2276], "q = (1/2, 1/2, 1/2)": [23, 23, 26, 30, 32, 32, 34, 35, 39, 43, 45, 45, 53, 55, 55, 57, 61, 63, 64, 67, 70, 71, 74, 74, 79, 81, 81, 82, 85, 86, 87, 89, 91, 92, 93, 94, 95, 97, 98, 98, 100, 103, 105, 106, 108, 110, 113, 116, 119, 120, 121, 121, 126, 129, 129, 133, 134, 135, 136, 139, 140, 143, 144, 149, 158, 161, 162, 163, 168, 168, 170, 174, 196, 197, 199, 200, 206, 212, 213, 215, 526, 526, 527, 528, 529, 529, 530, 532, 532, 533, 535, 536, 537, 537, 540, 540, 555, 555, 557, 557, 560, 561, 561, 561, 662, 663, 664, 665, 673, 674, 674, 675, 927, 928, 929, 930, 940, 940, 942, 942, 1380, 1381, 1382, 1384, 1395, 1397, 1398, 1398, 2207, 2211, 2218, 2224, 2225, 2229, 2232, 2243, 2256, 2259, 2259, 2261, 2264, 2265, 2269, 2276], "q = (1, 0, 1/2)": [23, 23, 25, 25, 38, 38, 40, 40, 44, 44, 48, 48, 51, 51, 59, 59, 61, 61, 64, 64, 67, 67, 74, 74, 81, 81, 81, 81, 85, 85, 90, 90, 90, 90, 97, 97, 100, 100, 102, 102, 103, 103, 108, 108, 111, 111, 114, 114, 121, 121, 124, 124, 124, 124, 128, 128, 129, 129, 136, 136, 142, 142, 150, 150, 155, 155, 161, 161, 165, 165, 176, 176, 196, 196, 199, 199, 204, 204, 214, 214, 524, 524, 528, 528, 530, 530, 532, 532, 532, 532, 536, 536, 536, 536, 540, 540, 556, 556, 557, 557, 560, 560, 562, 562, 662, 662, 664, 664, 673, 673, 675, 675, 928, 928, 929, 929, 940, 940, 942, 942, 1381, 1381, 1383, 1383, 1396, 1396, 1399, 1399, 2210, 2210, 2217, 2217, 2232, 2232, 2247, 2247, 2259, 2259, 2262, 2262, 2263, 2263, 2270, 2270]}, "dispersion_cm-1": {"(ζ, 0, 0)": {"ζ = 0": [0, 0, 0, 27, 27, 30, 32, 32, 34, 42, 44, 49, 51, 53, 55, 56, 57, "…", 2264, 2264, 2265, 2266, 2269, 2279], "ζ = 1/2*": [19, 21, 26, 29, 32, 32, 33, 36, 42, 45, 45, 47, 50, 51, 56, "…", 2262, 2265, 2266, 2271, 2274], "ζ = 1": [20, 25, 29, 29, 34, 36, 40, 40, 41, 46, 48, 49, 49, 49, 56, 58, "…", 2261, 2263, 2266, 2270, 2271]}, "(0, ζ, 0)": {"ζ = 0": [0, 0, 0, 26, 30, 30, 32, 33, 34, 42, 44, 49, 51, 53, 55, 56, 57, "…", 2264, 2265, 2266, 2266, 2273], "ζ = 1/2*": [23, 24, 26, 28, 29, 34, 34, 39, 42, 42, 46, 48, 49, 52, 53, "…", 2261, 2262, 2266, 2270, 2275], "ζ = 1": [20, 25, 29, 29, 34, 36, 40, 40, 41, 46, 48, 49, 49, 49, 56, 58, "…", 2261, 2263, 2266, 2270, 2271]}, "(0, 0, ζ)": {"ζ = 0": [0, 0, 0, 26, 27, 30, 32, 32, 34, 42, 44, 49, 51, 53, 55, 56, 57, "…", 2264, 2264, 2265, 2266, 2269, 2271], "ζ = 1/4*": [9, 10, 21, 25, 26, 29, 29, 33, 33, 43, 45, 49, 51, 52, 54, "…", 2263, 2265, 2266, 2270, 2271], "ζ = 1/2": [18, 18, 20, 20, 26, 26, 34, 34, 41, 41, 45, 45, 51, 51, 55, 55, 61, 61, 63, 63, 68, 68, 77, 77, 80, 80, 81, 81, 86, 86, "…", 2247, 2247, 2257, 2257, 2262, 2262, 2266, 2266, 2271, 2271]}}, "density_of_states": {"bin_width_cm-1": 200, "percent_of_modes": [52, 4, 17, 6, 6, 0, 6, 0, 0, 0, 0, 11]}, "mean_frequency_cm-1": 565, "mean_frequency_by_element_cm-1": {"Cs": 53, "K": 111, "C": 829, "N": 550}, "debye_temperature_of_the_mean_frequency_K": 1084, "widest_gap_cm-1": 806, "branch_groups": [{"branches": 72, "range_cm-1": [0, 177], "kinetic_energy_percent": {"N": 50, "C": 17, "Cs": 17, "K": 16}}, {"branches": 8, "range_cm-1": [195, 224], "kinetic_energy_percent": {"N": 91}}, {"branches": 16, "range_cm-1": [524, 540], "kinetic_energy_percent": {"C": 71, "N": 29}}, {"branches": 8, "range_cm-1": [555, 562], "kinetic_energy_percent": {"C": 81, "N": 19}}, {"branches": 4, "range_cm-1": [662, 665], "kinetic_energy_percent": {"C": 70, "N": 30}}, {"branches": 4, "range_cm-1": [673, 675], "kinetic_energy_percent": {"C": 72, "N": 28}}, {"branches": 4, "range_cm-1": [926, 931], "kinetic_energy_percent": {"N": 83, "C": 17}}, {"branches": 4, "range_cm-1": [939, 943], "kinetic_energy_percent": {"N": 84, "C": 16}}, {"branches": 4, "range_cm-1": [1379, 1386], "kinetic_energy_percent": {"N": 99}}, {"branches": 4, "range_cm-1": [1395, 1400], "kinetic_energy_percent": {"N": 99}}, {"branches": 16, "range_cm-1": [2206, 2280], "kinetic_energy_percent": {"C": 66, "N": 34}}], "zero_point_energy_meV_per_atom": 105.1, "vibrational_free_energy_meV_per_atom": {"50 K": 104, "100 K": 100, "200 K": 83, "298 K": 59, "600 K": -47, "1000 K": -236}, "vibrational_entropy_J_per_K_mol_atoms": {"50 K": 4.9, "100 K": 11.4, "200 K": 20.4, "298 K": 26.7, "600 K": 39.8, "1000 K": 50.8}, "isochoric_heat_capacity_J_per_K_mol_atoms": {"50 K": 7.1, "100 K": 11.3, "200 K": 14.8, "298 K": 16.9, "600 K": 20.4, "1000 K": 22.5}, "isochoric_specific_heat_at_298_K_J_per_g_K": 0.668, "mean_on_site_force_constant_N_per_m": {"Cs": 28, "K": 32, "C": 921, "N": 597}, "rms_displacement_along_one_axis_at_298_K_Å": null, "rms_displacement_along_one_axis_at_0_K_Å": null, "rms_displacement_by_axis_at_298_K_Å": null}, "structure": {"cell": {"a": 13.958, "b": 9.933, "c": 14.553, "beta": 117.99}, "sites": [["Cs", "8f", 0.1869, 0.0685, 0.4159], ["K", "8f", 0.0459, 0.2496, 0.6319], ["C", "8f", 0.0169, 0.4015, 0.1092], ["C", "8f", 0.1114, 0.0959, 0.1231], ["C", "8f", 0.1735, 0.3905, 0.2617], ["C", "8f", 0.2458, 0.3024, 0.8855], ["N", "8f", 0.0637, 0.0372, 0.1587], ["N", "8f", 0.0636, 0.3615, 0.4598], ["N", "8f", 0.1043, 0.4571, 0.181], ["N", "8f", 0.1534, 0.1611, 0.0736], ["N", "8f", 0.1569, 0.2642, 0.8577], ["N", "8f", 0.2419, 0.3401, 0.3366]], "relaxed_in": "r²SCAN", "starting_structure": "a calculated one from the Materials Cloud three-dimensional crystals database, as copied in the data set Massive Atomic Diversity"}, "ground_state": {"method": "r²SCAN", "program": "dft", "energy_above_hull_meV_per_atom": 124, "magnetic_order": "none"}, "notes_on_the_results": {"notes": ["The zone's boundary is listed only where a wave doubles the cell. The softest mode there has 39% of its kinetic energy on Cs, 34% on N, 16% on C and 11% on K, and moves the atoms mostly along b. N moves furthest.", "A mode at Γ or on the zone's boundary is too soft, beside the calculation's noise, to be sure of its frequency or that it's real, so the displacements are unsettled and may be far off, and the sums at 50 to 200 K are less sure than the rest."]}, "run_times": {"this_property": ["r²SCAN single point, 327 runs: from 13 s (48 atoms, 24 k-points) to 2.4 min (96 atoms, 12 k-points) on 16 vCPUs, summing to 3.3 h.", "r²SCAN DFPT permittivity and Born charges with their ground state (48 atoms, 15 k-points, further k-points of its own for the field's response): 52 s on 16 vCPUs (Intel Xeon).", "phonopy, phonon spectrum and thermal properties from given force constants (48 atoms): 50 s on 4 vCPUs (Intel Xeon).", "phonopy, phonon density of states from given force constants (48 atoms): 13 s on 4 vCPUs (Intel Xeon).", "phonopy, phonon dispersion from given force constants (48 atoms): 3 s on 4 vCPUs (Intel Xeon).", "Together these used 53 vCPU-hours."]}}